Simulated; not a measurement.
{"formula": "Sr3Cu2Si4", "space_group": "C2/m", "property": "plasma frequency and Fermi velocity", "method": {"name": "r²SCAN", "program": "The DFT code and BoltzTraP2 26.3.1", "known_error": "In our tests on 28 metals, its plasma frequencies missed the measured ones by 13% in the median and were mostly too high, most of all in the magnets Fe and FeSn, at 1.7 and 2.6 times the measured."}, "notes": ["BoltzTraP2 interpolated the bands from 760 irreducible k-points. The sums over the Fermi surface are at 300 K, without spin–orbit coupling. The plasma frequency is Drude's, unscreened. All electrons are taken to have one mean free path λ, which isn't calculated. Correlations that make electrons heavier are left out."], "structure": {"cell": {"a": 11.802, "b": 4.043, "c": 8.561, "beta": 94.62}, "sites": [["Sr", "2a", 0, 0, 0], ["Sr", "4i", 0.3347, 0, 0.3358], ["Cu", "4i", 0.3902, 0, 0.7209], ["Si", "4i", 0.0546, 0, 0.3888], ["Si", "4i", 0.2811, 0, 0.9368]], "relaxed_in": "r²SCAN", "starting_structure": "a calculated one from the Alexandria database"}, "values": {"plasma_frequency_eV": 3.25, "rms_fermi_velocity_1e5_m_per_s": 4.68, "resistivity_times_mean_free_path_1e-16_ohm_m2": 23.9, "lowest_plasma_frequency_eV": 1.79, "highest_plasma_frequency_eV": 3.99, "resistivity_times_mean_free_path_along_best_axis_1e-16_ohm_m2": 16.9, "resistivity_times_mean_free_path_along_worst_axis_1e-16_ohm_m2": 58.2}, "ground_state": {"method": "r²SCAN", "program": "dft", "energy_above_hull_meV_per_atom": 17, "magnetic_order": "none"}, "notes_on_the_results": {"notes": ["The plasma frequency is 3.99 eV along b, 3.55 at 10° from [10−1] and 1.79 at 8° from [101], with a root mean square of 3.25. On their own k-mesh, these sums have 0.42 states per eV and atom at the Fermi level.", "The resistivity times λ is 16.9 × 10⁻¹⁶ Ω m² along b, 20.4 at 6° from [10−1] and 58.2 at 13° from [101], with a harmonic mean of 23.9."]}, "run_times": {"this_property": ["r²SCAN single point with band energies, 5 runs (9 atoms, 240 k-points): from 13 s (bands at 112 k-points) to 21 s (bands at 760 k-points) on 16 vCPUs (AMD EPYC), summing to 87 s.", "BoltzTraP2, band interpolation and Boltzmann transport, 3 runs (9 atoms, 5 bands): from 3 s (112 irreducible k-points) to 5 s (760 irreducible k-points) on 4 vCPUs (Intel Xeon), summing to 11 s.", "Together these used 24 vCPU-minutes."]}}